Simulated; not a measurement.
{"formula": "LaBSe3", "space_group": "P2_1/c", "property": "Bader charges", "method": {"name": "r²SCAN, with Bader's analysis of the density", "program": "our DFT code", "known_error": "In our tests on over 100 crystals, our DFT code's and VASP's mean charges of an element differed by 0.01 e in the median, and by about 0.3 e at most, in perchlorates, where our DFT code's match a calculation with all the electrons."}, "notes": ["Sites are numbered by element in the order of the structure's list, and are given only where an element's atoms differ by 0.05 e or more.", "A Bader charge is not an oxidation state: in a salt it's usually smaller, and in an alloy it also counts how the atoms share the space.", "Our own script averages the atoms' charges, and gives any maximum of the density on a bond between two like atoms of a non-metal or metalloid to those atoms.", "The remaining notes are on the crystal's structure and ground state.", "The gap in r²SCAN is typically 20 to 30% too narrow, by our tests."], "structure": {"cell": {"a": 5.908, "b": 8.175, "c": 11.075, "beta": 115.64}, "sites": [["La", "4e", 0.1705, 0.1111, 0.2334], ["B", "4e", 0.1172, 0.5602, 0.0546], ["Se", "4e", 0.0205, 0.2037, 0.9432], ["Se", "4e", 0.3095, 0.023, 0.7495], ["Se", "4e", 0.3785, 0.6279, 0.9856]], "relaxed_in": "r²SCAN", "starting_structure": "a calculated one from the Alexandria database"}, "values": {"mean_charges_e": {"La": 1.87, "B": 0.64, "Se": -0.84}, "charges_of_unlike_sites_e": {"Se1": -0.96, "Se2": -0.99, "Se3": -0.55}, "mean_basin_volumes_Å3": {"La": 22.1, "B": 6.8, "Se": 30.5}}, "ground_state": {"method": "r²SCAN", "program": "our DFT code", "energy_above_hull_meV_per_atom": 99, "magnetic_order": "none"}, "run_times": {"this_property": ["Our DFT code, r²SCAN single point with Bader charges (20 atoms, 90 k-points): 23 s on 16 vCPUs (AMD EPYC)."]}}